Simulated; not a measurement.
{"formula": "Mg2Hf3Ag2", "space_group": "Cmmm", "property": "optical response and colour of a metal", "method": {"name": "r²SCAN", "program": "dft", "known_error": "In our tests on 21 metals, its reflectance near 633 nm missed the measured one by 4 percentage points in the median, but by 19 to 28 in copper, TiN and AuAl₂, and in an earlier test by 38 in VN."}, "notes": ["The spectrum is that of independent particles, without local fields or spin–orbit coupling. The free electrons' damping isn't calculated, but taken as 0.1 eV. The transitions between bands are smeared by 0.1 eV, and their lifetimes, which would smooth peaks and dips, are left out.", "A reflectance is a flat surface's at normal incidence, and the colour is that of its mirror reflection in daylight. They and ε are means over polarisations. The film is free-standing and has that mean ε, and the sunlight is AM1.5G. The sphere is far smaller than the wavelength, and a value for a range is a mean over photon energy.", "r²SCAN puts the filled d bands of Ag too high, so any transitions from them begin too low, in a true metal by some tenths of an eV.", "The lowest plasmon is taken as the first energy at which ε₁ rises through zero with an ε₂ under 2, or under 5 if that zero is sharp. The strongest peak of energy loss can lie far higher. Over 8 eV ε₁ often grazes zero, so the plasmon can be many eV wide, and another zero could have counted. Its energy hasn't been tested against measurement."], "structure": {"cell": {"a": 3.253, "b": 27.925, "c": 3.213}, "sites": [["Mg", "4i", 0, 0.2023, 0], ["Hf", "2c", 0.5, 0, 0.5], ["Hf", "4i", 0, 0.0749, 0], ["Ag", "4j", 0, 0.3578, 0.5]], "relaxed_in": "r²SCAN", "starting_structure": "a calculated one from the Alexandria database"}, "values": {"unscreened_plasma_energy_of_free_electrons_eV": 3.67, "least_unscreened_plasma_energy_over_polarisations_eV": 2.44, "polarisation_of_plasmon_and_onset": "along a", "lowest_plasmon_eV": 12.77, "interband_onset_eV": null, "reflectance_percent": {"450 nm": 62, "550 nm": 70, "633 nm": 67, "650 nm": 66}, "permittivity_at_633_nm": {"ε1": -11, "ε2": 31}, "interband_ε2": {"0.5 eV": 80, "0.75 eV": 42, "1 eV": 38, "1.25 eV": 35, "1.5 eV": 34, "2 eV": 29, "3 eV": 11, "5 eV": 4.3}, "plasmonic_quality_−ε1/ε2_at_633_nm": 0.36, "colour_CIELAB": {"L*": 86, "a*": -3, "b*": 5, "C*": 5}, "sunlight_absorbed_by_an_opaque_piece_percent": 34, "daylight_through_a_10_nm_film_percent": 18, "width_of_hyperbolic_range_eV": 0.0, "absorption_of_a_small_sphere_in_water_um2_per_um3": {"400 to 700 nm": 14, "700 to 1350 nm": 4.2}, "mean_interband_ε2_from_800_to_2500_nm": 42}, "ground_state": {"method": "r²SCAN", "program": "dft", "energy_above_hull_meV_per_atom": 91, "magnetic_order": "none"}, "notes_on_the_results": {"notes": ["The free electrons' plasma energy is 3.67 eV (4.3 along a, 2.4 along b and 4.0 along c). The plasmon is given for light polarised along a, where the crystal conducts best. That polarisation's ε₁ first rises through zero at 1.42 eV, but with an ε₂ of 23 that is too damped to count as a plasmon. The lowest zero that is sharp, or has little loss, is the plasmon at 12.77 eV.", "For light polarised along a, the ε₂ of the transitions between bands is already over 1 at 0.3 eV, the lowest energy that is looked at, so no onset is given. A clear window, in which it stays under 1 just above the plasmon, is looked for only where the plasmon lies under 5 eV.", "At 633 nm, by axis, ε is −4.5 + 26i along a, −19 + 37i along b and −9.8 + 29i along c. Depending on the polarisation, it reflects 61% along a, 73% along b and 66% along c, a contrast of 11 points by the unrounded values.", "The absorption of a small sphere of it in water has no strong, clear peak between 0.5 and 5 eV, but rises to 116 μm² per μm³ by 5 eV. The sphere's plasmon needs ε₁ near −3.5 and a small ε₂.", "From 0.89 eV to 1.71 eV, ε₁ is negative for one polarisation and positive for another. But to count as hyperbolic it has to be larger in size than ε₂ in both, and no such range is 0.05 eV wide. Within that stretch it comes nearest at 1.31 eV, where ε is −4.7 + 22i along a, 8.6 + 42i along b and −6.5 + 41i along c."]}, "run_times": {"this_property": ["r²SCAN single point with independent-particle optics (7 atoms, 400 k-points, 200-point k-mesh for the optics, 128 bands, k·p interpolation between the k-points): 1.7 min on 4 vCPUs (AMD EPYC)."]}}